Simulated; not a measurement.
{"title": "Selective deposition: Hf(NMe₂)₄ [tetrakis(dimethylamido)hafnium] on a layer of the inhibitor MeSO₃H [methanesulfonic acid] on amorphous Si₃N₄ with 4.3 NH₂ and 4.3 NH per nm²", "layer": {"each_molecule_binds_by": "MeSO₃H + NH₂* → CH₃SO₃* + NH₃", "molecules_in_the_full_cell": 4, "molecules_per_nm2": 3.4, "note": "The layer is taken as given here, whether or not it would form and last at a process's temperature."}, "notation": "A star marks what is bound to the surface, and an inhibitor's group is written as its formula in square brackets.", "series": [{"series": "Selective deposition: Hf(NMe₂)₄ [tetrakis(dimethylamido)hafnium] on a layer of MeSO₃H [methanesulfonic acid] on each surface", "what_changes": "the surface"}, {"series": "Selective deposition: each precursor on a layer of MeSO₃H [methanesulfonic acid] on amorphous Si₃N₄ with 4.3 NH₂ and 4.3 NH per nm²", "what_changes": "the precursor"}, {"series": "Selective deposition: Hf(NMe₂)₄ [tetrakis(dimethylamido)hafnium] on a layer of each inhibitor on amorphous Si₃N₄ with 4.3 NH₂ and 4.3 NH per nm²", "what_changes": "the inhibitor"}], "method": {"slab": "The slab was cut from a glass that learned NEP potentials quenched from the melt, and that r²SCAN+rVV10 relaxed to zero stress. Its lower part is held, and the cut bonds there are capped with H. The learned PET-MAD-S 1.6 annealed both the glass and the slab's top, and r²SCAN+rVV10 then chose among several forms. Learned potentials proposed the layer's packing. For this record DFT relaxed all but the 39 held atoms of the slab's 125 (Si₃₁C₄H₃₂N₄₂S₄O₁₂), in a periodic cell of 10.73 by 10.87 Å at 87° (1.16 nm²) that is 30 Å high. Those atoms and that height are the full layer's.", "dft": "Plane-wave PAW DFT, with a cutoff of 540 eV (around which the plane waves fade out), the Γ point alone, Gaussian smearing of 0.01 eV and a dipole correction. Each gas is one molecule in a box, at the same cutoff. Structures were converged on r²SCAN+rVV10's own forces, to 0.05 eV/Å, or at worst 0.1, unless a doubt says otherwise, by our optimiser, in which a learned potential only chooses the next point. Each energy is then a single point with a search for lower electronic states, magnetic ones included. The values in HSE06-D3(BJ), optB88-vdW, rev-vdW-DF2 and ωB97M-V are such single points on r²SCAN+rVV10's structures, and not those methods' own minima or saddles.", "search": "The structures were proposed by the potential PET-MAD (PET-MAD-S 1.6, learned from r²SCAN without spin), with D3(BJ) added. For binding, the whole precursor was dropped on the layer from up to 32 starts, and the lowest were briefly annealed with the layer. A reaction's own start counts as bound too, unless the potential's way in to it has a hump that would hinder it. A lower start behind such a hump is noted, or listed as a reaction if it binds by over 1.8 eV. Each search's energies count from the lowest, in DFT, of a few forms of the layer alone, among them any lower one that it had itself made. These reactions were searched, unless a note says otherwise: the sort that is fastest on the clean face and up to two others, at the roomiest places that the layer leaves, and the likeliest of a few sorts of attack on the inhibitor. For each, the precursor was lowered into the layer from up to 32 starts, held with its bonds half made, and annealed. The lowest structures were climbed to saddles, or scanned along those bonds. Where the top was low, the precursor was also drawn back out by stages, to look for a higher point on its way in. DFT then converged the best path's top and its products, but didn't follow the path between them. A saddle has a negative curvature in DFT along the reacting bonds, and may have soft unstable motions besides. Where none was reached, the top is a structure that springs held, without the springs' energy, which can lie above or below the true saddle. Where the way in has a top too, the values are for the one whose free energy at 500 K is estimated to be higher, and each rate takes whichever is higher by its own method and temperature. A second learned potential also annealed some of the best structures, and its structure is used where DFT found that clearly lower. Where that had lowered a saddle much, its products were also relaxed from there, and are given if they're clearly lower. A lower pose or path, or another reaction altogether, may exist.", "warnings": "The optimiser's points go through the program's interface for dynamics, which can warn of a trajectory's energy whenever the search jumps to an unrelated structure. A real change of electronic state at a given structure shows against its single point, and is then listed as a doubt.", "states": "All of these are r²SCAN+rVV10's, unless a key names another method. An atom's number is its place in the cell, and a bonded neighbour is any atom within about 1.3 times the sum of the covalent radii, which at a saddle can be a mere contact. Energies count from the surface before the step, with any arriving gas far away. A slab's gap and edges are those of the whole thin slab at its k-points, surface states and underside included, so they aren't the material's own. The dipole is the whole cell's, and is positive where its positive end is on top. The room above a site is the mean distance to the inhibitors' nearest heavy atom from points 1.5, 3 and 4.5 Å above it, each counted up to 6 Å. Positions are those of the precursor and the atoms that hold it, with the vacuum along +z.", "rates": "Rates are by transition-state theory, from each named method's energies on r²SCAN+rVV10's structures, with a value for each temperature. The spread is the range of the methods' logarithms. rev-vdW-DF2 and optB88-vdW are close kin, so their agreement shows little. Gases are ideal, with their translation, rigid rotation, symmetry number and spin. Calculated vibrations are r²SCAN+rVV10's harmonic ones, of the whole molecule and of the surface's light atoms that it engages. A small imaginary one counts as real, and any under 50 cm⁻¹ is raised to that. Estimated vibrations come from a rule of ours, which turns a gas's rigid motions into soft vibrations and is fitted to calculated ones, so their prefactors are only typical ones. On 919 calculated states, most of them outside that fit, it misses the free energy's thermal part by 12% on average (about 13-fold in a rate at 280 °C), and by far more with bulky ligands, so it's shifted to match a like calculated state where there is one. For a bulky precursor that is bonded or reacting on an insulator's layer, that shift instead comes from fits of ours to how tightly its structure is held, made on about 4,000 calculated states. With each face left out in turn, they miss those states' thermal part by 5% on average (about threefold in a rate at 250 °C). They're less sure in the most crowded states, and at a top that is no saddle. Every site is taken to cover 0.2 nm², to match the calculated one, to ignore its neighbours and to trap each molecule that strikes it while it's empty. Desorption follows from that by detailed balance. “At once” marks a constant over kT/h, about 10¹³ s⁻¹, where this theory fails and no spread is given. A reaction's rate is how fast an unreacted site is converted for good, if that were its only reaction. A product can fall back until its by-product leaves, or until a further step uses it up, which is assumed to take a second. Only the time that a site spends unreacted is counted, so a rate can exceed that step's. The rate includes the wait for a molecule, so it can't exceed the collisions, and methods that all reach that limit may still differ on the barrier. Tunnelling, other conformers and a weakly bound molecule's free gliding are left out, so the spread isn't the whole error. These are single steps on an ideal face, and not rates of growth."}, "known_errors": ["This method's transition states missed our check against measurements: r²SCAN+rVV10 put 18 of 19, mostly of small molecules on silicon and metals, lower against the gas than experiments do, and was off by 0.38 eV on average (76% of their mean size, or 3.7 decades in a rate at 250 °C), and rev-vdW-DF2 by 0.30 eV (59%). A second check judged r²SCAN+rVV10's mean errors by pass marks that we fixed beforehand. Its measurements are mostly of small molecules, and its desorptions mostly of weakly bound ones, near 200 K. The 55 free-energy barriers to desorption from metals were 22% off, mostly too high, which passes, but is no better than guessing one value for all (rev-vdW-DF2 was 30% off, mostly too low, and misses). Without Au and Ag r²SCAN+rVV10's error is 32%, which would miss. The 31 on bare oxides and graphite were 18% off, which passes (rev-vdW-DF2 was 29% off, and misses). The 20 prefactors of desorption were 1.5 decades off, mostly too high, which only just passes, but is no better than guessing one value for all. The 16 free-energy barriers to a first reaction on metals were 26% off, mostly too low, which misses (rev-vdW-DF2 was 26% off, mostly too low, and misses). The 14 free-energy barriers to a layer's decomposition on metals were 51% off, mostly too high, which misses, and is no better than guessing one value for all (rev-vdW-DF2 was 50% off, and misses). The worst was four times too high, in a perfect layer that left its fragments no free site, and 3 more layers gave no value. The 10 chances that a precursor reacts at a collision were 4.2 decades off, too high in 8, which misses, and is no better than guessing one value for all (rev-vdW-DF2 was 4.0 decades off, too high in 8, and misses). About half of those references are our estimates from the dose that saturates a face, whereas the calculation is for its best site. The 12 chances that H₂ or CH₄ reacts at a collision with a metal were 1.6 decades off, too high in 12, which passes (rev-vdW-DF2 was 1.0 decades off, too high in 10, and passes). The 43 full layers' densities were 27% off, which misses. On metals the outcome was right for 42 of 43 molecules that react on heating, and 18 of 27 that leave whole, which misses. Another 5 of its slowest cases hadn't ended. No rate was checked for a precursor of Mo, Ru or Hf, on a native oxide, or for any precursor on a layer.", "The layer is one packing in a small periodic cell, on an ideal slab, and a missing molecule repeats in every cell. A real layer has a range of gaps, and boundaries and dirt, and can spread aside to make room. A co-reactant can also change it, as by hydrolysing a silane's remaining ligands. So these numbers don't say whether a real film grows. No barrier in a layer has been checked against a measurement.", "Forty cases on layers were searched again, from another seed and with twice the effort. In r²SCAN+rVV10, 76 bound states moved by 0.06 eV on average (5% of the binding), and three were lower by 0.2 to 0.9 eV. 126 reactions' tops moved by 0.15 eV (13% of their mean distance from the gas's level): 12 were lower by 0.2 to 1.3 eV, and 14 higher by 0.2 to 1.0. So the fastest rate at 250 °C moved over a hundredfold on 17 of 75 faces. Both searches share their potentials and their rules for sites, and can miss the same path.", "Outside the rates, energies are electronic ones, extrapolated to no smearing, with no zero-point, thermal or entropy terms and no spin–orbit coupling. They hold for this slab and coverage, and the slab's size wasn't varied for this case.", "These are calculated steps on ideal slabs, and no forecast of whether or where a film grows, even where the methods agree. A rule that we built on such steps called 22 of 50 published cases of selective deposition rightly (44%), where always saying “no selectivity” gets 25.", "The Si₃N₄ slab isn't in its lowest form. The values here count from the slab as it was prepared, unless they say otherwise."], "doubts": ["This is one patch of 1.2 nm² of one glass, whose sites differ from each other and from other patches'. Its top has tetrahedra that share an edge, which may be unusually reactive."], "on_the_full_layer": {"the_layer_alone": {"room_above_the_roomiest_site_Å": 2.6, "gap_eV": {"r²SCAN+rVV10": 4.03, "HSE06-D3(BJ)": 4.95}, "band_edges_from_the_vacuum_eV": {"r²SCAN+rVV10": {"highest_filled": -5.67, "lowest_empty": -1.65}, "HSE06-D3(BJ)": {"highest_filled": -6.32, "lowest_empty": -1.37}}, "dipole_e_Å": -0.26}, "binding": {"value": {"quantity": "adsorption energy of the whole precursor, which is negative where it binds", "eV": {"r²SCAN+rVV10": -0.85, "HSE06-D3(BJ)": -0.85, "optB88-vdW": -1.02, "rev-vdW-DF2": -0.7, "ωB97M-V": -0.95}, "agreement": "The slab's 5 methods with dispersion agree on the sign, and span 0.32 eV, or 38% of r²SCAN+rVV10's value."}, "held_by": "bonding of its Hf to an inhibitor's O", "shortest_distances_Å": {"its Hf to an inhibitor's O": 2.43}, "height_of_its_Hf_above_the_undisturbed_layer's_highest_heavy_atom_Å": 2.4, "bader_charge_of_the_bound_molecule_e": 0.03}, "reactions": [{"sort": "exchange of its NMe₂ with the face's N–H", "equation": "N–H* + Hf(NMe₂)₄ → N–Hf(NMe₂)₃* + HNMe₂"}, {"sort": "an attack at the O that anchors the inhibitor, with a ligand going to the face's Si", "equation": "[CH₃O₃S]* + Hf(NMe₂)₄ → NMe₂* + [CH₃O₃S]Hf(NMe₂)₃", "outcome": "DFT converged a saddle.", "doubts": ["Its way in between the inhibitors wasn't followed all the way from the gas, and may have a higher point.", "Some of these results are doubtful; see the notes after them."], "values": [{"quantity": "energy of the saddle, from the layer and the gas apart", "eV": {"r²SCAN+rVV10": 2.8, "HSE06-D3(BJ)": 2.97, "optB88-vdW": 2.65, "rev-vdW-DF2": 2.98, "ωB97M-V": 2.72}, "agreement": "The slab's 5 methods with dispersion agree on the sign, and span 0.33 eV, or 12% of r²SCAN+rVV10's value."}, {"quantity": "barrier, from the bound precursor to the saddle", "eV": {"r²SCAN+rVV10": 3.65, "HSE06-D3(BJ)": 3.82, "optB88-vdW": 3.67, "rev-vdW-DF2": 3.68, "ωB97M-V": 3.67}, "agreement": "The slab's 5 methods with dispersion span 0.17 eV, or 5% of r²SCAN+rVV10's value."}, {"quantity": "reaction energy with all the products on the surface, from the layer and the gas apart", "eV": {"r²SCAN+rVV10": -1.35, "HSE06-D3(BJ)": -1.36, "optB88-vdW": -1.48, "rev-vdW-DF2": -1.12, "ωB97M-V": -1.54}, "agreement": "The slab's 5 methods with dispersion agree on the sign, and span 0.42 eV, or 31% of r²SCAN+rVV10's value."}, {"quantity": "reaction energy with its last product in the gas, from the layer and the gas apart", "eV": {"r²SCAN+rVV10": -0.5, "HSE06-D3(BJ)": -0.43, "optB88-vdW": -0.39, "rev-vdW-DF2": -0.44, "ωB97M-V": -0.52}, "agreement": "The slab's 5 methods with dispersion agree on the sign, and span 0.13 eV, or 26% of r²SCAN+rVV10's value."}], "states": [{"state": "the reaction's top", "energy_eV": 2.8, "lengths_Å": {"Hf126–O104": 4.0, "N128–Si71": 2.75, "Hf126–N128": 2.22, "O104–Si71": 1.79}, "height_of_its_Hf_above_the_undisturbed_layer's_highest_heavy_atom_Å": 1.3, "bonded_neighbours_Å": {"Si71": "N70 1.76, N58 1.83, N66 1.85, O104 1.79", "O104": "S103 1.55, Si71 1.79", "Hf126": "N137 2.04, N155 2.04, N146 2.09, N128 2.22, O106 2.27, C129 2.60", "N128": "C127 1.45, C129 1.47, Hf126 2.22"}, "bader_charges_e": {"Si71": 3.08, "O104": -1.5, "Hf126": 2.46, "N128": -1.21}, "gap_eV": {"r²SCAN+rVV10": 2.59, "HSE06-D3(BJ)": 3.45}, "dipole_e_Å": -0.1}, {"state": "the products on the surface", "energy_eV": -1.35, "lengths_Å": {"Hf126–O104": 2.23, "N128–Si71": 1.72, "Hf126–N128": 4.43, "O104–Si71": 5.7}, "height_of_its_Hf_above_the_undisturbed_layer's_highest_heavy_atom_Å": 1.9, "bonded_neighbours_Å": {"Si71": "N128 1.72, N66 1.76, N70 1.79, N58 1.80", "O104": "S103 1.50, Hf126 2.23", "Hf126": "N137 2.02, N146 2.04, N155 2.04, O104 2.23, O106 2.27, S103 2.85", "N128": "C129 1.46, C127 1.47, Si71 1.72"}, "bader_charges_e": {"Si71": 3.17, "O104": -1.4, "Hf126": 2.48, "N128": -1.52}, "gap_eV": {"r²SCAN+rVV10": 3.86, "HSE06-D3(BJ)": 4.5}, "dipole_e_Å": 0.28}, {"state": "the surface without what leaves", "energy_eV": -0.5, "lengths_Å": {"N128–Si71": 1.72}, "bonded_neighbours_Å": {"Si71": "N128 1.72, N66 1.76, N70 1.78, N58 1.81", "N128": "C129 1.46, C127 1.47, Si71 1.72"}, "bader_charges_e": {"Si71": 3.17, "N128": -1.54}, "gap_eV": {"r²SCAN+rVV10": 3.89, "HSE06-D3(BJ)": 4.8}, "dipole_e_Å": 0.0}], "notes_on_the_results": {"doubts": ["Its saddle wasn't followed down to the reactants and the products."]}}], "not_searched": ["The clean face's reaction Hf(NMe₂)₄ → HfC₈H₂₄N₄*, with new covalent bonds, with further changes of bonds wasn't searched here."], "rates": {"celsius": [150, 250, 350], "gas_pressure_Pa": 10, "log10_collisions_with_a_site_per_second": [4.1, 4.1, 4.0], "the_whole_molecule": {"vibrations": "estimated", "entropy_of_adsorption_J_per_mol_K_at_250_C_and_1_bar": -239, "desorption": {"log10_rate_constant_per_second": {"r²SCAN+rVV10": [11.4, "at once", "at once"], "rev-vdW-DF2": ["at once", "at once", "at once"], "optB88-vdW": [9.4, 11.5, 12.9], "HSE06-D3(BJ)": [11.5, "at once", "at once"], "ωB97M-V": [10.2, 12.1, "at once"]}}, "log10_share_of_sites_taken_if_it_did_not_react": {"r²SCAN+rVV10": [-7.3, -9.1, -10.3], "rev-vdW-DF2": [-9.1, -10.5, -11.5], "optB88-vdW": [-5.3, -7.4, -8.9], "HSE06-D3(BJ)": [-7.3, -9.1, -10.3], "ωB97M-V": [-6.1, -8.1, -9.4], "spread": [3.8, 3.1, 2.6]}}, "reactions": [{"equation": "N–H* + Hf(NMe₂)₄ → N–Hf(NMe₂)₃* + HNMe₂"}, {"equation": "[CH₃O₃S]* + Hf(NMe₂)₄ → NMe₂* + [CH₃O₃S]Hf(NMe₂)₃, where the inhibitor's group is in square brackets", "vibrations": "estimated", "over_its_transition_state_from_the_bound_molecule": {"log10_prefactor_per_second_at_250_C": 10.9, "log10_rate_constant_per_second": {"r²SCAN+rVV10": [-32.9, -24.5, -18.8], "rev-vdW-DF2": [-33.2, -24.8, -19.1], "optB88-vdW": [-33.1, -24.7, -19.0], "HSE06-D3(BJ)": [-34.9, -26.1, -20.2], "ωB97M-V": [-33.2, -24.7, -19.0], "spread": [2.0, 1.6, 1.4]}}, "log10_rate_per_site_per_second_if_it_were_the_only_reaction": {"r²SCAN+rVV10": [-40.2, -33.6, -29.1], "rev-vdW-DF2": [-42.3, -35.3, -30.5], "optB88-vdW": [-38.4, -32.2, -27.9], "HSE06-D3(BJ)": [-42.2, -35.2, -30.5], "ωB97M-V": [-39.2, -32.8, -28.4], "spread": [3.9, 3.1, 2.6]}}]}}, "on_the_layer_with_one_molecule_missing": {"the_layer_alone": {"room_above_the_roomiest_site_Å": 3.8, "gap_eV": {"r²SCAN+rVV10": 4.15, "HSE06-D3(BJ)": 5.05}, "band_edges_from_the_vacuum_eV": {"r²SCAN+rVV10": {"highest_filled": -5.59, "lowest_empty": -1.44}, "HSE06-D3(BJ)": {"highest_filled": -6.24, "lowest_empty": -1.19}}, "dipole_e_Å": -0.19}, "binding": {"value": {"quantity": "adsorption energy of the whole precursor, which is negative where it binds", "eV": {"r²SCAN+rVV10": -1.01, "HSE06-D3(BJ)": -1.05, "optB88-vdW": -1.21, "rev-vdW-DF2": -0.84, "ωB97M-V": -1.15}, "agreement": "The slab's 5 methods with dispersion agree on the sign, and span 0.37 eV, or 37% of r²SCAN+rVV10's value."}, "held_by": "bonding of its Hf to an inhibitor's O", "shortest_distances_Å": {"its Hf to an inhibitor's O": 2.48}, "height_of_its_Hf_above_the_undisturbed_layer's_highest_heavy_atom_Å": 1.4, "bader_charge_of_the_bound_molecule_e": 0.02}, "reactions": [{"sort": "exchange of its NMe₂ with the face's N–H", "equation": "N–H* + Hf(NMe₂)₄ → N–Hf(NMe₂)₃* + HNMe₂"}, {"sort": "an attack at the O that anchors the inhibitor, with a ligand going to the face's Si", "equation": "[CH₃O₃S]* + Hf(NMe₂)₄ → NMe₂* + [CH₃O₃S]Hf(NMe₂)₃"}], "not_searched": ["The clean face's reaction Hf(NMe₂)₄ → HfC₈H₂₄N₄*, with new covalent bonds, with further changes of bonds wasn't searched here."], "rates": {"celsius": [150, 250, 350], "gas_pressure_Pa": 10, "log10_collisions_with_a_site_per_second": [4.1, 4.1, 4.0], "the_whole_molecule": {"vibrations": "estimated", "entropy_of_adsorption_J_per_mol_K_at_250_C_and_1_bar": -238, "desorption": {"log10_prefactor_per_second_at_250_C": 20.3, "arrhenius_activation_energy_eV_at_250_C": {"r²SCAN+rVV10": 0.92, "optB88-vdW": 1.12, "HSE06-D3(BJ)": 0.95, "ωB97M-V": 1.05}, "log10_rate_constant_per_second": {"r²SCAN+rVV10": [9.4, 11.5, 12.9], "rev-vdW-DF2": [11.5, "at once", "at once"], "optB88-vdW": [7.0, 9.6, 11.3], "HSE06-D3(BJ)": [9.0, 11.2, 12.6], "ωB97M-V": [7.8, 10.2, 11.8], "spread": [4.5, null, null]}}, "log10_share_of_sites_taken_if_it_did_not_react": {"r²SCAN+rVV10": [-5.3, -7.4, -8.9], "rev-vdW-DF2": [-7.3, -9.1, -10.3], "optB88-vdW": [-2.9, -5.5, -7.2], "HSE06-D3(BJ)": [-4.9, -7.1, -8.6], "ωB97M-V": [-3.7, -6.1, -7.8], "spread": [4.4, 3.6, 3.1]}}, "reactions": [{"equation": "N–H* + Hf(NMe₂)₄ → N–Hf(NMe₂)₃* + HNMe₂"}, {"equation": "[CH₃O₃S]* + Hf(NMe₂)₄ → NMe₂* + [CH₃O₃S]Hf(NMe₂)₃, where the inhibitor's group is in square brackets", "vibrations": "estimated", "over_its_transition_state_from_the_bound_molecule": {"log10_prefactor_per_second_at_250_C": 9.7, "log10_rate_constant_per_second": {"r²SCAN+rVV10": [-11.1, -7.1, -4.4], "rev-vdW-DF2": [-12.3, -8.1, -5.3], "optB88-vdW": [-12.8, -8.5, -5.6], "HSE06-D3(BJ)": [-12.2, -8.1, -5.2], "ωB97M-V": [-9.7, -6.0, -3.5], "spread": [3.1, 2.5, 2.1]}}, "log10_rate_per_site_per_second_if_it_were_the_only_reaction": {"r²SCAN+rVV10": [-16.4, -14.6, -13.3], "rev-vdW-DF2": [-19.7, -17.2, -15.5], "optB88-vdW": [-15.7, -14.0, -12.9], "HSE06-D3(BJ)": [-17.1, -15.2, -13.8], "ωB97M-V": [-13.4, -12.2, -11.3], "spread": [6.3, 5.0, 4.2]}}]}}, "run_times": ["annealing of the layer with the learned potential PET-MAD and D3(BJ), 2 runs (120 to 125 atoms): 268 to 301 s each on 16 vCPUs (AMD EPYC).", "search for the precursor's poses on the layer with the learned potential PET-MAD and D3(BJ), 2 runs (157 to 162 atoms): 900 to 943 s each on 16 vCPUs (AMD EPYC).", "search for the precursor's reaction in the layer with the learned potential PET-MAD and D3(BJ), 4 runs (157 to 162 atoms): 2,630 to 2,875 s each on 16 vCPUs (AMD EPYC).", "r²SCAN+rVV10 relaxation of a molecule in the DFT code, with the learned potential PET-MAD choosing the steps, 4 runs (36 to 37 atoms): 64 to 814 s each on 16 vCPUs (AMD EPYC, Intel Xeon).", "r²SCAN+rVV10 single point of a molecule in the DFT code, with a search for lower electronic states, 4 runs (36 to 37 atoms): 54 to 187 s each on 16 vCPUs (AMD EPYC, Intel Xeon).", "r²SCAN+rVV10 relaxation, with the learned potential PET-MAD choosing the steps, 25 runs (120 to 162 atoms): 14 to 407 s each on 16 vCPUs (AMD EPYC, Intel Xeon).", "anneals by molecular dynamics, and relaxations with a learned potential, and not DFT, 6 runs (157 to 162 atoms): 60 to 173 s each on one shared H100.", "r²SCAN+rVV10 single point, with a search for lower electronic states, 17 runs (120 to 162 atoms): 42 to 600 s each on 16 vCPUs (AMD EPYC, Intel Xeon).", "r²SCAN+rVV10 search for a saddle in the DFT code, with the learned potential PET-MAD choosing the steps, 7 runs (157 to 162 atoms): 105 to 834 s each on 16 vCPUs (AMD EPYC, Intel Xeon).", "r²SCAN+rVV10 relaxation of a molecule in the DFT code, with the learned potential PET-MAD choosing the steps (10 atoms): 20 s on 8 vCPUs (AMD EPYC).", "r²SCAN+rVV10 single point of a molecule in the DFT code, with a search for lower electronic states (10 atoms): 21 s on 8 vCPUs (AMD EPYC).", "rev-vdW-DF2 single point, with a search for lower electronic states, 2 runs (120 to 125 atoms): 36 to 92 s each on 16 vCPUs (AMD EPYC, Intel Xeon).", "optB88-vdW single point, with a search for lower electronic states, 2 runs (120 to 125 atoms): 39 to 42 s each on 16 vCPUs (AMD EPYC).", "HSE06-D3(BJ) single point, with a search for lower electronic states, 2 runs (120 to 125 atoms): 16 to 17 s each on one H100.", "ωB97M-V single point, with a search for lower electronic states, 2 runs (120 to 125 atoms): 30 to 31 s each on one H100.", "rev-vdW-DF2 single point of a molecule in the DFT code, with a search for lower electronic states, 3 runs (36 to 37 atoms): 31 to 34 s each on 16 vCPUs (AMD EPYC).", "optB88-vdW single point of a molecule in the DFT code, with a search for lower electronic states, 3 runs (36 to 37 atoms): 23 to 57 s each on 16 vCPUs (AMD EPYC, Intel Xeon).", "HSE06-D3(BJ) single point of a molecule in the DFT code, with a search for lower electronic states (37 atoms): 22 s on one H200.", "ωB97M-V single point of a molecule in the DFT code, with a search for lower electronic states (37 atoms): 55 s on one H200.", "rev-vdW-DF2 single point of a molecule in the DFT code, with a search for lower electronic states (10 atoms): 14 s on 8 vCPUs (AMD EPYC).", "optB88-vdW single point of a molecule in the DFT code, with a search for lower electronic states (10 atoms): 15 s on 8 vCPUs (AMD EPYC).", "HSE06-D3(BJ) single point of a molecule in the DFT code, with a search for lower electronic states (10 atoms): 18 s on 8 vCPUs (AMD EPYC).", "ωB97M-V single point of a molecule in the DFT code, with a search for lower electronic states (10 atoms): 42 s on 8 vCPUs (AMD EPYC).", "HSE06-D3(BJ) single point of a molecule in the DFT code, with a search for lower electronic states, 2 runs (36 atoms): 15 to 16 s each on one H100.", "ωB97M-V single point of a molecule in the DFT code, with a search for lower electronic states, 2 runs (36 atoms): 26 to 27 s each on one H100.", "rev-vdW-DF2 single points on 7 structures in the DFT code, with a search for lower electronic states, 2 runs (157 to 162 atoms): 482 to 1,006 s each on 16 vCPUs (Intel Xeon).", "optB88-vdW single points on 7 structures in the DFT code, with a search for lower electronic states, 2 runs (157 to 162 atoms): 860 to 964 s each on 16 vCPUs (Intel Xeon).", "HSE06-D3(BJ) single points on 7 structures in the DFT code, with a search for lower electronic states, 2 runs (157 to 162 atoms): 124 to 129 s each on one H100.", "ωB97M-V single points on 7 structures in the DFT code, with a search for lower electronic states, 2 runs (157 to 162 atoms): 233 to 242 s each on one H100.", "search for a free molecule's chelates with the learned potential PET-MAD and D3(BJ), 2 runs (36 atoms): 70 to 111 s each on 8 vCPUs (AMD EPYC, Intel Xeon).", "r²SCAN+rVV10 force constants by finite differences in the DFT code, 6 runs (37 to 157 atoms): 545 to 1,843 s each on 16 vCPUs (AMD EPYC, Intel Xeon)."]}